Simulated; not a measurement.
{"material": "amorphous Al₈₂Hf₁₈ oxide", "family": "amorphous high-κ oxides", "design": {"base": "Al", "second": "Hf", "second_percent": 18, "third": null, "third_percent": 0, "fourth": null, "fourth_percent": 0, "nitrogen": 0}, "nominal_atomic_percent": {"Al": 31.66, "Hf": 6.95, "O": 61.39}, "method": "One cell of this glass, which learned potentials quenched from the melt and DFT then relaxed. One cell's values scatter about the glass's. Springs kept the hot anions from pairing. So fast a quench leaves more disorder than a real glass has, and the composition may really crystallise or unmix. VASP then calculated the cells in r²SCAN+rVV10 at one k-point, without spin. A cell counts as relaxed if no force is over 0.15 eV/Å. A learned potential proposes how the ions follow a strain or a field, and directions in which it slides are pinned. That can leave one cell's modulus a fifth too high. The moduli are Voigt's averages, an upper bound. Neighbours are counted within 1.32 times the cation's usual distance to its three nearest anions, and their means are over the cations. The mean bond length averages each kind of bond's median. The formation energy is from the elements' crystals and molecules, whose runs had their own cutoff and k-meshes, with no correction. The electrons' responses are plain r²SCAN's. The spectrum is of independent electrons on a finer mesh, with the empty bands raised by HSE06's shift. Tauc's line is fitted where α is 30,000 to 200,000 per cm, and no gap is given where it ends well below the cells' lowest transitions. The index is at 633 nm, from ε∞ in a finite field, with that spectrum's dispersion.", "check_against_measurements": {"summary": "Against measurements on dense films and bulk glasses of oxides and oxynitrides, this method's mean error, and its root-mean-square error in a change, were: density 1% low and 5% (45 cases); Young's modulus 18% low and 21% (29 cases); index 1% high and 3% (34 cases); dielectric constant κ 3% low and 37% (76 cases); Tauc gap 13% low and 23% (31 cases, and 1 with no value). Over amorphous materials of all sorts, they were 1% high and 2% for 50 bond lengths, and 1% high and 13% for 53 coordination numbers. No formation energy or thermal conductivity was compared.", "properties": {"density": {"bar": "met", "least_change_taken_as_resolved": "12%"}, "Young's modulus": {"bar": "missed, with an error in a change of 21% (23% among films), against a bar of 11% and 64% for predicting no change", "least_change_taken_as_resolved": "26%"}, "refractive index": {"bar": "missed, with an error in a change of 4.1% among films, against a bar of 3.5% and 19% for predicting no change", "least_change_taken_as_resolved": "7%"}, "dielectric constant κ": {"bar": "missed, with an error in a change of 37% (45% among films), against a bar of 15% and 90% for predicting no change", "least_change_taken_as_resolved": "57%"}, "Tauc gap": {"bar": "missed, with an error in a change of 23%, against a bar of 9% and 39% for predicting no change", "least_change_taken_as_resolved": "26%"}, "mean bond length": {"bar": "missed, with an error in a change of 2.7% among films, against a bar of 2% and 22% for predicting no change", "least_change_taken_as_resolved": "4%"}, "mean coordination number": {"bar": "missed, with an error in a change of 13% (15% among films), against a bar of 10% and 69% for predicting no change", "least_change_taken_as_resolved": "17%"}}}, "atoms_in_the_cell": {"Al": 32, "Hf": 7, "O": 62}, "density_g_per_cm3": 4.825, "youngs_modulus_gpa": 185.85, "mean_coordination": 5.128, "mean_bond_length_angstrom": 1.891, "formation_energy_ev_per_atom": -3.339, "bulk_modulus_gpa": 151.697, "shear_modulus_gpa": 71.712, "failures": [], "structure_from_the_learned_potential": {"cubic_cell_side_angstrom": 10.238, "positions_angstrom": {"Al": [[10.083, 5.804, 7.623], [0.135, 3.274, 3.703], [2.161, 10.111, 0.095], [5.987, 7.355, 4.683], [4.1, 6.492, 1.807], [7.103, 7.032, 1.874], [8.526, 1.899, 8.885], [4.953, 0.725, 1.563], [2.337, 0.981, 3.303], [2.007, 4.956, 0.719], [5.189, 8.431, 10.079], [2.541, 7.707, 9.236], [7.414, 2.13, 5.74], [4.708, 3.09, 6.313], [4.879, 5.509, 8.394], [4.355, 8.118, 6.775], [7.584, 1.826, 2.976], [1.24, 2.489, 9.879], [9.928, 7.455, 10.012], [9.965, 3.112, 6.932], [7.278, 4.959, 6.63], [6.242, 3.246, 0.249], [3.131, 4.025, 3.647], [2.445, 4.277, 6.456], [7.242, 7.541, 7.697], [5.166, 0.312, 4.462], [9.867, 0.909, 1.791], [7.947, 9.378, 3.917], [5.739, 0.701, 7.657], [9.977, 0.602, 5.011], [1.309, 7.513, 1.984], [3.93, 2.715, 9.352]], "Hf": [[0.282, 8.622, 7.163], [2.304, 7.176, 4.778], [9.084, 4.644, 0.64], [6.397, 4.485, 3.447], [7.829, 9.612, 0.021], [9.31, 6.63, 4.677], [2.66, 0.566, 7.1]], "O": [[3.257, 0.44, 1.88], [1.768, 9.382, 8.532], [6.659, 3.148, 1.937], [2.878, 2.561, 6.241], [7.91, 7.628, 3.445], [0.622, 0.448, 3.4], [6.188, 8.063, 6.412], [9.315, 9.054, 5.222], [2.412, 5.1, 4.867], [7.107, 5.813, 5.052], [2.56, 3.746, 9.746], [4.708, 3.675, 4.388], [1.008, 8.645, 0.672], [10.236, 2.496, 8.636], [4.043, 4.644, 7.101], [3.417, 0.454, 4.659], [8.16, 0.864, 4.572], [9.874, 4.944, 3.871], [4.431, 9.783, 7.435], [4.281, 7.165, 5.251], [5.561, 6.396, 3.096], [5.942, 9.666, 0.899], [0.961, 7.028, 8.578], [9.269, 8.804, 8.85], [5.537, 7.01, 0.813], [1.929, 2.781, 3.351], [0.59, 7.523, 3.587], [0.606, 3.755, 0.84], [7.072, 0.764, 8.762], [0.669, 6.777, 6.04], [3.309, 4.842, 2.103], [4.053, 7.132, 8.283], [5.016, 1.951, 0.309], [0.748, 0.305, 6.474], [1.009, 4.426, 7.333], [7.541, 3.148, 4.296], [6.55, 8.467, 8.99], [5.891, 1.139, 5.888], [5.797, 1.167, 3.059], [5.1, 4.258, 9.616], [1.085, 1.125, 0.799], [6.539, 5.896, 7.911], [9.211, 5.817, 9.3], [6.111, 9.103, 4.135], [8.294, 0.011, 2.29], [8.525, 1.969, 7.07], [0.027, 2.459, 5.265], [2.905, 6.464, 0.305], [0.482, 6.185, 1.099], [9.279, 2.463, 2.506], [6.423, 3.482, 6.522], [3.551, 8.956, 10.128], [2.483, 8.576, 6.282], [2.929, 7.466, 2.766], [8.37, 7.789, 0.808], [4.703, 2.103, 7.876], [8.961, 4.614, 6.766], [7.716, 5.382, 1.932], [8.801, 7.133, 6.953], [8.93, 1.011, 0.167], [2.617, 1.371, 9.105], [7.85, 3.372, 9.768]]}}, "structure_relaxed_by_dft": {"cubic_cell_side_angstrom": 10.224, "positions_angstrom": {"Al": [[10.074, 5.8, 7.613], [0.139, 3.276, 3.689], [2.167, 10.104, 0.107], [5.968, 7.34, 4.678], [4.093, 6.482, 1.805], [7.095, 7.027, 1.868], [8.519, 1.901, 8.868], [4.947, 0.723, 1.562], [2.328, 0.976, 3.3], [2.012, 4.947, 0.716], [5.185, 8.425, 10.067], [2.535, 7.702, 9.227], [7.399, 2.13, 5.728], [4.702, 3.073, 6.297], [4.866, 5.504, 8.38], [4.335, 8.106, 6.758], [7.575, 1.824, 2.974], [1.249, 2.485, 9.861], [9.915, 7.443, 10.003], [9.956, 3.107, 6.917], [7.266, 4.95, 6.615], [6.248, 3.245, 0.238], [3.126, 4.015, 3.646], [2.439, 4.258, 6.453], [7.221, 7.535, 7.683], [5.152, 0.306, 4.455], [9.857, 0.908, 1.787], [7.931, 9.361, 3.909], [5.731, 0.695, 7.645], [9.96, 0.602, 5.006], [1.297, 7.514, 1.995], [3.935, 2.716, 9.336]], "Hf": [[0.269, 8.619, 7.155], [2.292, 7.16, 4.772], [9.083, 4.642, 0.653], [6.387, 4.478, 3.43], [7.828, 9.606, 0.024], [9.284, 6.621, 4.686], [2.652, 0.551, 7.093]], "O": [[3.251, 0.436, 1.88], [1.767, 9.376, 8.523], [6.671, 3.132, 1.924], [2.87, 2.545, 6.239], [7.899, 7.614, 3.435], [0.619, 0.44, 3.397], [6.169, 8.054, 6.396], [9.293, 9.038, 5.221], [2.4, 5.083, 4.864], [7.097, 5.806, 5.04], [2.565, 3.745, 9.724], [4.699, 3.654, 4.384], [1.007, 8.638, 0.674], [0.01, 2.483, 8.615], [4.035, 4.633, 7.089], [3.404, 0.44, 4.654], [8.148, 0.862, 4.563], [9.859, 4.943, 3.849], [4.425, 9.764, 7.424], [4.266, 7.134, 5.246], [5.543, 6.383, 3.097], [5.942, 9.655, 0.903], [0.958, 7.029, 8.57], [9.257, 8.801, 8.847], [5.531, 7.006, 0.816], [1.923, 2.771, 3.343], [0.581, 7.517, 3.593], [0.616, 3.748, 0.842], [7.066, 0.765, 8.751], [0.665, 6.762, 6.039], [3.304, 4.833, 2.102], [4.04, 7.121, 8.265], [5.015, 1.953, 0.313], [0.738, 0.31, 6.465], [1.008, 4.422, 7.334], [7.53, 3.15, 4.29], [6.54, 8.465, 8.973], [5.878, 1.135, 5.874], [5.787, 1.167, 3.058], [5.101, 4.26, 9.604], [1.086, 1.131, 0.801], [6.523, 5.892, 7.89], [9.206, 5.802, 9.285], [6.095, 9.083, 4.12], [8.286, 0.005, 2.283], [8.512, 1.973, 7.054], [0.028, 2.459, 5.25], [2.903, 6.458, 0.303], [0.479, 6.181, 1.104], [9.271, 2.461, 2.502], [6.412, 3.476, 6.51], [3.55, 8.947, 10.119], [2.477, 8.564, 6.275], [2.921, 7.454, 2.766], [8.362, 7.772, 0.806], [4.704, 2.1, 7.865], [8.953, 4.617, 6.737], [7.692, 5.373, 1.92], [8.784, 7.128, 6.952], [8.923, 1.022, 0.166], [2.627, 1.367, 9.103], [7.855, 3.377, 9.746]]}}, "run_times": ["melt and quench on the learned potential PET-MAD-S 1.6 (with VASP's single points, to correct its pressure), 6 runs (101 atoms): 6,317 to 6,946 s each on 4 vCPUs (AMD EPYC).", "r²SCAN+rVV10 relaxation in VASP, 6 runs (101 atoms): 208 to 394 s each on 16 vCPUs (AMD EPYC, Intel Xeon).", "r²SCAN response to a field in VASP, 4 runs (101 atoms): 672 to 1,228 s each on 16 vCPUs (AMD EPYC).", "r²SCAN+rVV10 force constants in VASP, 4 runs (101 atoms): 427 to 691 s each on 16 vCPUs (AMD EPYC, Intel Xeon).", "r²SCAN+rVV10 elastic constants in VASP, 6 runs (101 atoms): 571 to 875 s each on 16 vCPUs (AMD EPYC, Intel Xeon).", "HSE06 levels in VASP, 4 runs (101 atoms): 159 to 255 s each on 16 vCPUs (AMD EPYC).", "r²SCAN optical spectrum in VASP, 4 runs (101 atoms): 338 to 576 s each on 16 vCPUs (AMD EPYC)."]}